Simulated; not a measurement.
{"formula": "MoF3", "space_group": "Pm-3m", "property": "lattice thermal conductivity", "of": {"temperature_K": 300}, "method": {"name": "harmonic phonons by finite displacements in r²SCAN+U", "program": "Our DFT code for the forces and phonopy 4.13 for the interpolation, with our own scripts for the force constants and sums", "known_error": "In our tests of r²SCAN, 11 of 136 crystals with a measured structure had an imaginary mode, and in 7 crystals whose lowest mode was at 20i to 73i cm⁻¹, VASP's lay within 9 cm⁻¹ of it."}, "notes": ["The remaining notes are on the crystal's structure and ground state.", "A real form can lie above another if it is made at high pressure or temperature. DFT can also misrank two forms, as r²SCAN puts rutile above anatase, and hcp Co above bcc.", "The gap in r²SCAN+U may be too narrow, but a U on Mo or W can also open a gap in a crystal that is really a metal.", "r²SCAN+U can choose the wrong magnetic order, or give one to a crystal that really has none."], "caution": "Some of these results are doubtful; see the notes after them.", "structure": {"cell": {"a": 4.11}, "sites": [["Mo", "1a", 0, 0, 0], ["F", "3d", 0.5, 0, 0]], "relaxed_in": "r²SCAN+U (U = 2.7 eV on Mo)", "starting_structure": "a calculated one from the Materials Project"}, "values": {"conductivity_W_per_m_K": null}, "ground_state": {"method": "r²SCAN+U", "program": "our DFT code", "energy_above_hull_meV_per_atom": 28, "magnetic_order": "antiferromagnetic"}, "notes_on_the_results": {"notes": ["No conductivity was calculated, since the Boltzmann equation needs every phonon to be real.", "There are imaginary modes at 3 of the 14 wavevectors that were calculated. The lowest calculated mode is 58i cm⁻¹ at R. It has 100% of its kinetic energy on F. F moves furthest. So the crystal would distort at 0 K, unless zero-point motion prevents it. Heat can make such a structure stable, which harmonic phonons can't show.", "The remaining notes are on the crystal's structure and ground state.", "The crystal lies 28 meV per atom above another structure of this formula, a measured one (COD 4124659) in space group R-3c."]}, "run_times": {"this_property": ["Our DFT code, r²SCAN+U single point, 10 runs (spin-polarised): from 6 s (8 atoms, 4×4×4 k-mesh) to 40 s (16 atoms, 32 k-points) on 4 vCPUs (AMD EPYC), summing to 3.8 min.", "Our DFT code, r²SCAN+U single point, 23 runs (32 atoms, 16 k-points, spin-polarised): 12 to 52 s each on 16 vCPUs, summing to 9.4 min.", "Our DFT code, PBEsol+U single point, 2 runs (8 atoms, spin-polarised): 5 s (7×7×7 k-mesh) and 6 s (4×4×4 k-mesh) on 4 vCPUs (AMD EPYC).", "Our DFT code, PBEsol+U relaxation (8 atoms, 4×4×4 k-mesh, spin-polarised, 5 steps): 7 s on 4 vCPUs (AMD EPYC).", "Our DFT code, PBEsol+U single point with band energies, 3 runs (8 atoms, 7×7×7 k-mesh, spin-polarised): from 6 s (bands at 18 k-points) to 8 s (bands at 33 k-points) on 4 vCPUs (AMD EPYC), summing to 20 s.", "Our DFT code, PBEsol+U DFPT permittivity and Born charges with their ground state (8 atoms, 4×4×4 k-mesh, spin-polarised): 22 s on 4 vCPUs (AMD EPYC).", "phonopy, phonon spectrum and thermal properties from given force constants (4 atoms): 3 s on 4 vCPUs (AMD EPYC).", "phonopy, phonon density of states from given force constants (4 atoms): 5 s on 4 vCPUs (AMD EPYC).", "Together these used 2.9 vCPU-hours."]}}